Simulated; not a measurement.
{"formula": "ZrSe3", "space_group": "Cmcm", "property": "dielectric response", "method": {"name": "r²SCAN perturbation theory for the field, and r²SCAN+rVV10 finite displacements for the vibrations, at 0 K", "program": "dft"}, "notes": ["In our tests on crystals that have gaps under 1.5 eV and no Pb or Bi, the electronic permittivity was up to 40% off.", "The indices and the reflectance, at normal incidence, hold well below the gap and above the vibrations, and the polarisability is by Clausius and Mossotti's relation. A single permittivity is a mean over directions, and the single index and the reflectance follow from the mean electronic permittivity. The principal indices are listed lowest first, and the birefringence is their spread.", "Tensors have x along a and y in the plane of a and b, and a Born tensor is that of the atom at its site's listed position, with a row for each direction of the field. An element's sites are numbered in the structure's order.", "The listed frequencies are harmonic, at Γ and transverse, with each degenerate set given once. Stability away from Γ wasn't calculated."], "caution": "Some of these results are doubtful; see the notes after them.", "structure": {"cell": {"a": 5.436, "b": 19.131, "c": 3.763}, "sites": [["Zr", "4c", 0, 0.173, 0.25], ["Se", "4c", 0, 0.7232, 0.25], ["Se", "8g", 0.2162, 0.9121, 0.25]], "relaxed_in": "r²SCAN+rVV10", "starting_structure": "a calculated one from the Alexandria database"}, "values": {"static_permittivity": 12.2, "electronic_permittivity": 9.11, "ionic_permittivity": 3.14, "refractive_index": 3.02, "principal_refractive_indices": [2.491, 3.186, 3.31], "birefringence": 0.82, "reflectance_below_the_gap": 0.252, "electronic_polarisability_Å3_per_formula_unit": 17.0, "static_permittivity_tensor": [[13.0, 0, 0], [0, 6.63, 0], [0, 0, 17.1]], "electronic_permittivity_tensor": [[11.0, 0, 0], [0, 6.2, 0], [0, 0, 10.2]], "born_charges_e": [{"site": "Zr", "mean": 3.33, "tensor": [[2.54, 0, 0], [0, 1.83, 0], [0, 0, 5.63]]}, {"site": "Se1", "mean": -1.86, "tensor": [[-2.07, 0, 0], [0, -1.04, 0], [0, 0, -2.48]]}, {"site": "Se2", "mean": -0.73, "tensor": [[-0.24, 0.17, 0], [-0.62, -0.39, 0], [0, 0, -1.57]]}], "infrared_active_frequencies_cm-1": [65, 128, 138, 172, 188, 223, 249, 298], "permittivity_that_each_adds": [0.07, 0.03, 0.29, 0.0, 2.3, 0.31, 0.07, 0.07], "other_optical_frequencies_cm-1": [34, 68, 69, 70, 72, 106, 134, 176, 177, 185, 210, 228, 302], "highest_polar_longitudinal_frequency_cm-1": 303}, "measured": ["Measured on ZrSe3 (phase not stated): highest zone-centre phonon 302 cm⁻¹ (Ag diatomic Se-Se stretch, Raman).", "Measured on ZrSe3 (ZrSe3 type, P21/m): highest zone-centre phonon 302 cm⁻¹ (Ag mode, Se-Se pair stretch, Raman).", "Measured on ZrSe3 (P21/m): highest zone-centre phonon 302 cm⁻¹ (298 K, Ag mode, Raman)."], "ground_state": {"method": "r²SCAN+rVV10", "program": "dft", "energy_above_hull_meV_per_atom": 6, "magnetic_order": "none"}, "notes_on_the_results": {"notes": ["Light that passes straight through the layers has indices of 3.186 and 3.310, which differ by 0.124. The least direct gap is only 0.87 eV in r²SCAN, whose gaps are usually too narrow, so the electronic permittivity and the figures that follow from it may be too large. In our tests r²SCAN's ε∞ was 7% above measurement in GaAs, but 29% in Cu₂O, whose band edge has d states.", "For a field straight across the layers the static permittivity is 6.63. Of the 3.14 that the ions add to the mean permittivity, 2.30 comes from the vibration at 188 cm⁻¹ (kinetic energy 72% Zr and 28% Se), 0.31 from that at 223 cm⁻¹ (65% Zr and 35% Se) and 0.29 from that at 138 cm⁻¹ (100% Se). The polar vibrations' mean frequency, weighted by what each adds and taken over inverse squares, is 185 cm⁻¹. That leaves out those under 138 cm⁻¹, which together add only 0.10.", "The lowest optical vibration's kinetic energy is 99% Se, and the highest one's 86% Se and 14% Zr.", "The structure's symmetry forbids piezoelectricity.", "The remaining notes are on the crystal's structure and ground state.", "The crystal lies 6 meV per atom above another structure of this formula, a measured one (COD 1538873) in space group P2_1/m.", "At its size, the gap in r²SCAN+rVV10 is typically 20 to 40% too narrow, by our tests, and can be under half the real one."], "on_the_method": {"known_error": "In our tests against measurements, in r²SCAN, electronic permittivities over 5, in transition metals' compounds, were typically 16% too high (12 crystals), and static ones under 20 in those compounds were 13% off (10, mostly measured at room temperature)."}}, "run_times": {"this_property": ["r²SCAN+rVV10 finite-difference Γ-point phonons with their ground state (8 atoms, 120 k-points): 48 s on 16 vCPUs (AMD EPYC).", "r²SCAN DFPT permittivity and Born charges with their ground state (8 atoms, 120 k-points, 576-point k-mesh for the density and further k-points of its own for the field's response): 2.0 min on 16 vCPUs (AMD EPYC).", "Together these used 45 vCPU-minutes."]}}